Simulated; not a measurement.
{"formula": "BaLaCl4", "space_group": "C2/c", "property": "orbital make-up of the electronic states", "method": {"name": "r²SCAN+rVV10, with Löwdin's projections of the states", "program": "our DFT code", "known_error": "In our tests on 61 crystals, our DFT code and VASP agreed within 0.05 eV on a centre and 1 point on a share nine times in ten, but another choice of orbitals often changes a share by 10 to 60% of itself, and typically moves a centre by 0.1 eV, or by 0.3 for an early metal's d and 0.7 for a metal's p."}, "notes": ["Our DFT code projects the states on free atoms' orbitals, made orthogonal by Löwdin's method, and our own script averages over energy, so counts and shares are approximate.", "A shell's centre is the mean energy of the middle 80% of its filled states, over all its element's atoms, and its marks are the means around their 10% and 90% points. Its count includes its share of the bonds, so a formally empty shell has one too.", "Energies are from the Fermi level, and states are counted down to −12 eV, or −17 for Ba 5p, La 5d and Cl 3p. A shell may have gaps between its marks, so its centre is a mean and needn't be a level. Weight in a distant band can pull a mark far out, and the centre too.", "Densities of states are of both spins, and are converged to about 5%, except beside narrow peaks and in dips. Those at the Fermi level are averaged over about 0.1 eV, so beside a steep edge they take in its tail.", "The rest of the states lies in shells that aren't named, such as most elements' outer s, or in no orbital, as between the atoms. Most metals' empty p shells aren't projected on, so their neighbours' counts and shares take in part of that weight.", "The empty d shell of Ba is projected on for the shares, and not for the counts.", "The d shells of Ba and La are wide enough to take in part of the neighbours' states, so their weight in the filled states and at the Fermi level can be too high.", "The f shell of La is empty in the free atom, so its count is mixed in from other states, and its weight in the filled states and at the Fermi level depends much on the projection.", "These states are calculated without spin–orbit coupling, which would split Ba 5p."], "caution": "Some of these results are doubtful; see the notes after them.", "structure": {"cell": {"a": 9.337, "b": 13.278, "c": 6.838, "beta": 123.4}, "sites": [["Ba", "4e", 0, 0.1367, 0.25], ["La", "4e", 0, 0.5044, 0.25], ["Cl", "8f", 0.1139, 0.3266, 0.5762], ["Cl", "8f", 0.2032, 0.0604, 0.7714]], "relaxed_in": "r²SCAN+rVV10", "starting_structure": "a calculated one from the Open Quantum Materials Database"}, "values": {"filled_shells": {"Ba 5p": {"electrons_per_atom": 5.7, "centre_eV": -15.83, "lower_mark_eV": -16.0, "upper_mark_eV": -15.7}, "La 5d": {"electrons_per_atom": 1.7, "centre_eV": -4.33, "lower_mark_eV": -7.6, "upper_mark_eV": -0.6}, "La 4f": {"electrons_per_atom": 0.2, "centre_eV": -3.42, "lower_mark_eV": -7.0, "upper_mark_eV": -0.2}, "Cl 3p": {"electrons_per_atom": 5.6, "centre_eV": -6.65, "lower_mark_eV": -7.5, "upper_mark_eV": -5.9}}, "states_at_the_fermi_level_per_eV_per_atom": 0.083, "mean_states_per_eV_per_atom_in_ranges_from_the_fermi_level": {"−1.5 to 0 eV": 0.084, "−0.3 to 0 eV": 0.074, "0 to 0.3 eV": 0.13, "0 to 1.5 eV": 1.98}, "shares_at_the_fermi_level_percent": {"La 4f": 43, "La 5d": 41, "Ba 5d": 8, "Cl 3p": 2, "the rest": 5}, "states_at_the_fermi_level_per_eV_per_atom_of_its_element": {"Ba 5d": 0.042, "La 5d": 0.21, "La 4f": 0.21, "Cl 3p": 0.002}}, "ground_state": {"method": "r²SCAN+rVV10", "program": "our DFT code", "energy_above_hull_meV_per_atom": 24, "magnetic_order": "none"}, "notes_on_the_results": {"notes": ["Averaged over about 0.1 eV, the curve that gives the ranges' means has 0.011 at its own Fermi level, so the figures at the Fermi level depend much on how the states are smeared and sampled.", "Within 1.5 eV of the Fermi level the density of states, per eV and atom and averaged over about 0.1 eV, is highest (4.54) at +0.75 eV. It stays above half of that from +0.58 to +0.97 eV. Within 1.5 eV of the Fermi level it is lowest (0.011) at the Fermi level.", "The remaining notes are on the crystal's structure and ground state.", "The ground state's bands, in r²SCAN+rVV10, touch or overlap only slightly, and that functional can close a real gap."]}, "run_times": {"this_property": ["Our DFT code, r²SCAN+rVV10 single point with density of states, 2 runs (12 atoms, 6×6×6 k-mesh, 11×11×11 k-mesh for the density of states): 1.8 min each on 16 vCPUs (Intel Xeon).", "Of these, the runs added for the analysis of the shells (methods run: r²SCAN+rVV10) used 29 vCPU-minutes.", "Of these, the runs added for the analysis of the Fermi level (methods run: r²SCAN+rVV10) used 29 vCPU-minutes.", "A calculation may also rest on runs that weren't added for it."]}}